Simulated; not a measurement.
{"formula": "CsNO3", "space_group": "P3_1", "property": "surface energy and band edges", "of": {"face": "(1 0 -1 0)", "terminations": ["O, with O at 0.33 Å and O at 0.70 Å beneath it as cut", "O, with O at 0.10 Å and O at 0.47 Å beneath it as cut"]}, "method": {"name": "r²SCAN on a slab, with HSE06 for the band edges that are marked so", "program": "dft", "known_error": "In our tests on ten faces, ionisation energies were on average 0.4 eV off in HSE06 and 0.8 in r²SCAN, and up to 1.1 and 1.7 too low (MgO), and seven faces' affinities 0.3 and 0.4 eV off on average, and up to 0.9 and 1.2; the surface energy is untested."}, "notes": ["The band edges are the crystal's own, and leave out the face's states in the gap, which either side may hold.", "The cut breaks 19.1 Cs–O (3.13 to 3.45 Å) bonds per nm², for the two new faces together.", "The slab's two sides differ, so its energy and stress are their means, and any pair of numbers is in the order of the terminations.", "The slab is bare and stoichiometric. A learned potential (PET-OMat) chose its cut and starting positions, from which r²SCAN relaxed it, with its middle held. A reconstruction may have been missed.", "The remaining notes are on the crystal's structure and ground state.", "The gap in r²SCAN is typically 20 to 30% too narrow, by our tests."], "caution": "Some of these results are doubtful; see the notes after them.", "structure": {"cell": {"a": 10.881, "c": 7.709}, "sites": [["Cs", "3a", 0.0988, 0.2208, 0], ["Cs", "3a", 0.1099, 0.5548, 0.3496], ["Cs", "3a", 0.4455, 0.2296, 0.3709], ["N", "3a", 0.0963, 0.8981, 0.1346], ["N", "3a", 0.1358, 0.5978, 0.8249], ["N", "3a", 0.4673, 0.2269, 0.9029], ["O", "3a", 0.0132, 0.2347, 0.4285], ["O", "3a", 0.0687, 0.8173, 0.2617], ["O", "3a", 0.0761, 0.4678, 0.7979], ["O", "3a", 0.1018, 0.6475, 0.9511], ["O", "3a", 0.1099, 0.1059, 0.3773], ["O", "3a", 0.2326, 0.6825, 0.7237], ["O", "3a", 0.4221, 0.3088, 0.9417], ["O", "3a", 0.4228, 0.1488, 0.7724], ["O", "3a", 0.5601, 0.2232, -0.0025]], "relaxed_in": "r²SCAN", "starting_structure": "a calculated one from the Materials Project", "slab": {"atoms": 135, "thickness_A": 28.3, "surface_cell": {"a": 7.71, "b": 10.88, "gamma": 90.0}}}, "values": {"mean_surface_energy_J_per_m2": 0.17, "ionisation_energy_eV": [6.24, 6.34], "electron_affinity_eV": [2.24, 2.35], "ionisation_energy_hse06_eV": [7.25, 7.36], "electron_affinity_hse06_eV": [1.76, 1.87], "filled_surface_states_above_valence_top_eV": 0.48, "mean_tensile_surface_stress_averaged_over_directions_N_per_m": 0.1, "outer_atoms_move_out_from_slab_middle_A": [{"O": 0.08}, {"O": -0.32}]}, "ground_state": {"method": "r²SCAN", "program": "dft", "energy_above_hull_meV_per_atom": 0, "magnetic_order": "none"}, "notes_on_the_results": {"notes": ["Relaxing moves O atoms by up to 1.5 Å, so the values are of a face that has rearranged, and may no longer end as it was cut.", "Another cut of this face gives 0.17 J/m², as the mean of its two sides."]}, "run_times": {"this_property": ["The learned potential PET-OMat, first guess at the structure, which DFT may not use (45 atoms): 14 s on 4 vCPUs (Intel Xeon).", "The learned potential PET-OMat, screening and relaxations of candidate slabs, 5 runs: from 4.2 min (at most 128 atoms, 1 face) to 16 min (at most 200 atoms, 10 faces) on 16 vCPUs, summing to 41 min.", "r²SCAN single point, 28 runs: from 14 s (45 atoms, 18 k-points) to 12 min (135 atoms, 25 k-points, cell with vacuum) on 16 vCPUs, summing to 61 min.", "r²SCAN single point (45 atoms, 16 k-points): 48 s on 4 vCPUs (Intel Xeon).", "r²SCAN relaxation in a fixed cell, 8 runs (cell with vacuum): from 77 s (135 atoms, 3 k-points, 6 steps) to 3.0 min (90 atoms, 6 k-points, 10 steps) on 16 vCPUs, summing to 14 min.", "r²SCAN single point with band energies, 4 runs (135 atoms, 6 k-points, cell with vacuum): from 2.3 min (bands at 11 k-points) to 3.9 min (bands at 17 k-points) on 16 vCPUs, summing to 13 min.", "r²SCAN single point with band energies (45 atoms, 9 k-points, bands at 1 k-point): 29 s on 4 vCPUs (Intel Xeon).", "HSE06 single point with band energies (45 atoms, 9 k-points, bands at 2 k-points): 64 s on 16 vCPUs (Intel Xeon).", "HSE06 single point, 4 runs (90 atoms, cell with vacuum): from 1.9 min (4 k-points) to 4.4 min (2 k-points) on 16 vCPUs, summing to 12 min.", "Together these used 38 vCPU-hours.", "These runs were for 8 cuts of its faces together."]}}